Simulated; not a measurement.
{"formula": "Ca4Bi6O13", "space_group": "Amm2", "property": "elastic stiffness", "method": {"name": "r²SCAN, from the stresses under strains of about 1% with the atoms relaxed, at 0 K", "program": "dft", "known_error": "In our tests of r²SCAN on semiconductors and insulators without moments, the bulk modulus was typically 6% from the measured one (167 crystals), and the shear modulus 4%, mostly too high (57)."}, "notes": ["The constants are the independent ones, in Voigt's notation, with x along a and y in the plane of a and b.", "The first three moduli are a polycrystal's, as Hill's means of Reuss's and Voigt's bounds, and they give the sound speeds and the Debye temperature. The hydrostatic bulk modulus is a single crystal's, in the limit of zero pressure. The minimum conductivity is Cahill's estimate of what vibrations alone would carry in the same solid fully disordered, at high temperature, and isn't the crystal's.", "An elastically stable crystal can still have unstable vibrations.", "The values leave out spin–orbit coupling.", "The remaining notes are on the crystal's structure and ground state.", "With spin–orbit coupling a gap in r²SCAN is usually too narrow, so it needn't be nearer the real one than the gap without."], "structure": {"cell": {"a": 7.229, "b": 17.473, "c": 5.935}, "sites": [["Ca", "8f", 0.2469, 0.2147, 0], ["Bi", "4c", 0.2723, 0, 0.0707], ["Bi", "4d", 0, 0.1118, 0.5495], ["Bi", "4e", 0.5, 0.1136, 0.558], ["O", "2a", 0, 0, 0.168], ["O", "4d", 0, 0.217, 0.7156], ["O", "4e", 0.5, 0.2203, 0.706], ["O", "8f", 0.2433, 0.1536, 0.3559], ["O", "8f", 0.267, 0.0895, 0.8401]], "relaxed_in": "r²SCAN", "starting_structure": "a calculated one from the Materials Project"}, "values": {"bulk_modulus_GPa": 64.4, "shear_modulus_GPa": 29.0, "young_modulus_GPa": 75.6, "poisson_ratio": 0.3, "elastically_stable": true, "elastic_constants_GPa": {"C11": 137, "C12": 36.0, "C13": 50.9, "C22": 88.7, "C23": 33.2, "C33": 131, "C44": 32.9, "C55": 30.1, "C66": 14.1}, "density_g_per_cm3": 7.19, "hydrostatic_bulk_modulus_GPa": 62.5, "bulk_modulus_bounds_GPa": [62.5, 66.3], "shear_modulus_bounds_GPa": [26.8, 31.2], "universal_anisotropy_index": 0.89, "bulk_over_shear_modulus": 2.22, "young_moduli_along_x_y_z_GPa": [111, 75.7, 107], "linear_compressibilities_along_x_y_z_per_TPa": [3.59, 8.27, 4.13], "longitudinal_sound_speed_km_per_s": 3.79, "transverse_sound_speed_km_per_s": 2.01, "mean_sound_speed_km_per_s": 2.24, "debye_temperature_K": 264, "minimum_lattice_thermal_conductivity_W_per_m_K": 0.68}, "ground_state": {"method": "r²SCAN", "program": "dft", "energy_above_hull_meV_per_atom": 4, "magnetic_order": "none"}, "notes_on_the_results": {"notes": ["The remaining notes are on the crystal's structure and ground state.", "The crystal's relaxation began in space group Pm with 23 atoms in the primitive cell, and ended within 0.03 Å of the higher symmetry of space group Amm2.", "Without spin–orbit coupling, a wide gap in r²SCAN of an oxide of Bi is typically within about 10% of the measured edge of absorption."]}, "run_times": {"this_property": ["r²SCAN relaxation in a fixed cell for the elastic constants, 9 runs (23 atoms, 48 k-points): from 10 s (1 step) to 67 s (7 steps) on 16 vCPUs (AMD EPYC), summing to 6.5 min."]}}